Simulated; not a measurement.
{"step": "CH2OH* → HCHO* + H*", "face": "W(110)", "about": "Part of a network of reactions for the thermal atomic layer deposition of W on itself. The slab was cut from the crystal at rev-vdW-DF2's lattice (a = 3.172 Å), and is 6.7 Å thick, with its lowest 50% of atoms held. In rev-vdW-DF2's tests of this slab with Cl, CO and an adatom, a finer k-mesh than the energies' moved an energy of adsorption by up to 0.04 eV (2.1%), a wider cell (where the site was the same) by 0.010 eV (0.5%), and more held layers by 0.02 eV (0.8%), where the percentages are of those energies' mean size.", "method": "Plane-wave PAW DFT in our DFT code. rev-vdW-DF2 made the structures and vibrations, from starts that learned potentials proposed, and r²SCAN+rVV10, optB88-vdW and RPBE are single points on those structures. optB88-vdW is close kin to rev-vdW-DF2, so their agreement shows little, and RPBE has no dispersion, so it binds large fragments too weakly. A star marks what is adsorbed. Each fragment is alone in its cell on a clean face, where a film that grows is crowded and rough. Energies are electronic, with no zero-point energy unless they say so. The slab is W64, with its lowest 32 atoms held, in a cell of 1.14 nm² by 22.5 Å, with a dipole correction. Its k-mesh is 3×3 for structures and 3×3 for energies, which are extrapolated from a Gaussian smearing of 0.2 eV. Each energy had a search for lower electronic states. rev-vdW-DF2's also tested for a magnet, and the other methods have spin only where it found one. Wavenumbers are with the slab held still, so by the reduced mass the stretch of a bond to one of its atoms is too low, by up to about half where that atom is much the lighter. Reactants and products are each at their lowest found, and apart, from runs that aren't among those timed here. Atoms count as bonded within 1.22 times the sum of their covalent radii plus 0.1 Å, and hollows of different stacking aren't told apart.", "search": "The learned potential PET-MAD began 18 scans and 40 guesses with the bonds half made, and refined the lowest, which it also tried at 24 other places. Another learned potential climbed from 32 copies of the lowest tops. DFT tried 4 of the lowest paths, and a lower one may exist. Moves between sites and conformers are taken to be faster than the step. One calculator jumped between all these structures, which is the likely cause of any warning on its trajectory's energy.", "known_errors": ["Against 15 barriers of small molecules on Ru, Rh, Ir and NiAl, derived from measurements (three are those of functionals that match molecular beams, one of them RPBE), the mean absolute error was 0.41 eV (46% of the mean size) in rev-vdW-DF2, 0.50 (55%) in r²SCAN+rVV10, 0.35 (39%) in optB88-vdW and 0.16 (18%) in RPBE. On average rev-vdW-DF2 put the 7 from the gas 0.56 eV (77%) too low, the 5 splittings on the surface 0.29 eV (31%) too low and the 3 recombinations 0.28 eV (22%) too high. In rev-vdW-DF2, 29 differences between them of over 0.2 eV (0.87 on average) were 58% off, and 86% had the right sign. So rev-vdW-DF2 missed our pass mark (0.2 eV and 25%, with differences under 50% off and 85% right in sign). RPBE met it. Trends between faces are barely tested. No measured case had a halogen, a precursor or a large ligand, or was on Mo or a silicide.", "A random 162 steps were searched again on PET-MAD alone, about three times as hard and from another seed. In rev-vdW-DF2 its top was over 0.1 eV lower (about 14% of a typical barrier) in 24, and that much higher in 11. Only 10 of the lower ones were converged saddles that lead to the products, and those were at most 0.5 eV lower.", "As a test of the program alone, VASP made r²SCAN+rVV10 single points on the same structures for 1099 steps of smaller fragments without spin. Its barriers differed from our DFT code's by a mean 0.004 eV (0.6% of their mean size), and by at most 0.03."], "outcome": "The top is a saddle that was converged on DFT's forces, with a negative curvature along its mode. DFT relaxations from its two sides gave the structures before and after it. Those could stop at 0.05 eV/Å, so either may be a shelf and no true minimum.", "top_above_the_reactants_eV": {"rev-vdW-DF2": 0.52, "r²SCAN+rVV10": 0.56, "optB88-vdW": 0.58, "RPBE": 0.54, "range": "0.06 eV, 11% of their mean size (0.06 eV without RPBE)"}, "reaction_energy_eV": {"rev-vdW-DF2": -1.27, "r²SCAN+rVV10": -1.45, "optB88-vdW": -1.23, "RPBE": -1.17, "range": "0.28 eV, 22% of their mean size (0.22 eV without RPBE)", "signs": "agree"}, "rates": {"about": "By transition-state theory, at kT/h over the highest in free energy of the top and the two sides, with no tunnelling, diffusion or count of equivalent paths. Where two fragments meet, a constant is per site, and is to be multiplied by both coverages. The adsorbate's atoms vibrate harmonically on a rigid slab, with imaginary modes and those under 50 cm⁻¹ raised to that, which understates the entropy of what is loosely bound.", "°C": [200, 300, 400], "forward": {"rev-vdW-DF2_zero_point_change_to_the_top_eV": -0.19, "rev-vdW-DF2_prefactor_over_the_top_at_300_°C_per_s": "8.2e+12", "log10_rate_constant_per_s": {"rev-vdW-DF2": [9.4, 10.0, 10.5], "r²SCAN+rVV10": [8.9, 9.7, 10.2], "optB88-vdW": [8.8, 9.6, 10.1], "RPBE": [9.2, 9.9, 10.4], "range": [0.6, 0.4, 0.4], "range_without_RPBE": [0.6, 0.4, 0.4]}}, "backward": {"rev-vdW-DF2_zero_point_change_to_the_top_eV": -0.06, "rev-vdW-DF2_prefactor_over_the_top_at_300_°C_per_s": "2.2e+13", "log10_rate_constant_per_s": {"rev-vdW-DF2": [-5.1, -1.8, 0.5], "r²SCAN+rVV10": [-7.5, -3.8, -1.2], "optB88-vdW": [-5.3, -2.0, 0.3], "RPBE": [-4.3, -1.2, 1.0], "range": [3.2, 2.6, 2.2], "range_without_RPBE": [2.4, 2.0, 1.7]}}}, "in_rev-vdW-DF2": {"apart": {"CH2OH*": "C to 2 W; O to 1 W", "HCHO*": "C to 3 W; H to 1 W; O to 2 W", "H*": "H to 3 W"}, "along_the_path": {"before": {"eV_against_the_top_on_the_structures_mesh": -0.51, "parting_O4–H5_Å": 0.98, "bonded": "C to 2 W; O to 1 W"}, "top": {"eV_against_the_top_on_the_structures_mesh": 0.0, "parting_O4–H5_Å": 1.29, "bonded": "C to 3 W; O to 1 W; H to 2 W"}, "after": {"eV_against_the_top_on_the_structures_mesh": -1.22, "parting_O4–H5_Å": 2.47, "bonded": "C to 3 W; O to 1 W; H to 3 W"}}, "at_the_top": {"bonds_to_the_slab_Å": {"C1–W(s)": [2.29, 2.43, 2.63], "O4–W(s)": [2.15], "H5–W(s)": [2.01, 2.15]}, "own_bonds_Å": {"C1–H2": 1.11, "C1–H3": 1.14, "C1–O4": 1.43}, "bader_charge_e": -0.81, "bader_charges_e": {"C1": -0.02, "H2": 0.07, "H3": 0.01, "O4": -0.96, "H5": 0.1}, "work_function_eV": {"clean": 5.02, "with_it": 4.89}, "d_band_centre_of_the_bonded_atoms_when_clean_eV": 0.0, "largest_move_of_a_slab_atom_Å": 0.1, "wavenumbers_cm-1": "1370i 137 200 285 318 373 405 789 892 1093 1162 1224 1267 2604 2850", "structure_Å": "C1 0.00 0.00 1.83; H2 -0.75 0.57 2.42; H3 -0.08 -1.06 2.22; O4 1.30 0.51 2.16; H5 2.05 -0.37 1.59; W(s) -1.06 0.92 0.02; W(s) -0.12 -1.65 0.06; W(s) 1.74 0.94 0.10; W(s) 2.66 -1.68 -0.01"}}, "run_times": ["a search for a fragment's poses with the learned potential PET-MAD (69 atoms): 182 s on 16 vCPUs (Intel Xeon).", "a search for a step's saddles with the learned potential PET-MAD (69 atoms): 934 s on 16 vCPUs (Intel Xeon).", "rev-vdW-DF2 search for a saddle and its ends in our DFT code, with the learned potential PET-MAD choosing the steps, 2 runs (69 atoms): 949 to 1,222 s each on 16 vCPUs (AMD EPYC).", "rev-vdW-DF2 relaxation of a slab in our DFT code (64 atoms): 78 s on 16 vCPUs (Intel Xeon).", "rev-vdW-DF2 single point on a slab in our DFT code, with a search for lower electronic states, 3 runs (64 to 69 atoms): 35 to 516 s each on 16 vCPUs (AMD EPYC, Intel Xeon).", "r²SCAN+rVV10 single point on a slab in our DFT code, with a search for lower electronic states, 2 runs (64 to 69 atoms): 196 to 437 s each on 16 vCPUs (Intel Xeon).", "optB88-vdW single point on a slab in our DFT code, with a search for lower electronic states, 2 runs (64 to 69 atoms): 75 to 85 s each on 16 vCPUs (AMD EPYC, Intel Xeon).", "RPBE single point on a slab in our DFT code, with a search for lower electronic states, 2 runs (64 to 69 atoms): 36 to 43 s each on 16 vCPUs (AMD EPYC).", "searches for saddles and their ends with a learned potential, and not DFT (69 atoms): 7 s on one shared H100.", "rev-vdW-DF2 force constants of an adsorbate by finite differences in our DFT code (69 atoms): 2,162 s on 16 vCPUs (Intel Xeon)."]}